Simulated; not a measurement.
{"series": "Knocking H, kicked with any ligands of its own, off Ge, along the normal", "what_changes": "the face and its ending, and with them the slab", "about": "These values are gathered from the members' own records, and the series may have further members that aren't given here. A pair of members is compared in the methods that have both. The methods disagree on it if two put it in opposite orders, each by more than any stated margin, and it's otherwise too close to tell if one is within that margin. Signs are counted likewise. A percentage is null where the mean size is within the margin. Agreement between methods doesn't show that they're right.", "quantities": [{"quantity": "the least kick that takes it off, in eV", "methods_and_checks": ["Molecular dynamics in r²SCAN in VASP, on few k-points, with each threshold found to within 3%. Where surfaces are compared, each has one site, chosen for its few bonds to the host, and beside a foreign atom if any is. It needn't be the easiest site. A group's atoms all get the same velocity, and the threshold for a recoil of just one of them could be quite different. A sample was searched again in other functionals. Three thresholds in r²SCAN were checked against electron-beam damage. A threshold's largest part is the energy to free an atom, which was checked by 24 elements' cohesive energies, without zero-point or spin–orbit terms. In r²SCAN those are a mean of 0.36 eV (6%) off, and the differences between elements 0.51 eV (25%), of which 94% have the right sign. The three thresholds meet the marks that were set beforehand, but those differences miss theirs, of 20%, so a comparison between elemental solids is rough."], "members": [{"member": "Ge(100)-(2×1), with one H on each dimer atom: H from atom 72, with 1 bond to Ge", "r²SCAN": 3.22}, {"member": "Ge(100)-(2×1), with one OH and one H on each dimer, and every OH on the same side of the row: H from atom 83, with 1 bond to O", "r²SCAN": 5.52}, {"member": "Ge(100)-(2×1), with one SH and one H on each dimer, and every SH on the same side of the row: H from atom 81, with 1 bond to S", "note": "After a weaker kick it comes back while moving fast sideways, and might then bounce off.", "r²SCAN": 4.44}, {"member": "Ge(110), with one H on each top Ge atom: H from atom 74, with 1 bond to Ge", "r²SCAN": 3.29}, {"member": "Ge(111), with one H on each top Ge atom: H from atom 63, with 1 bond to Ge", "r²SCAN": 3.17}]}, {"quantity": "the frozen removal energy, in eV", "methods_and_checks": ["In VASP, on few k-points. The energy to take the kicked atoms far away with every atom frozen, theirs and the slab's, as single points on the r²SCAN structure. The slab and the free atoms are each neutral, and each the lowest that a few starting spins led to. The other methods start from r²SCAN's electronic states, and only rVV10 has long-range dispersion. Nothing relaxes, so it's more than a desorption energy. It can't be measured."], "members": [{"member": "Ge(100)-(2×1), with one H on each dimer atom: H from atom 72, with 1 bond to Ge", "r²SCAN": 3.16, "r²SCAN+rVV10": 3.17, "PBEsol": 3.15, "RPBE": 2.95, "HSE06": 3.14}, {"member": "Ge(100)-(2×1), with one OH and one H on each dimer, and every OH on the same side of the row: H from atom 83, with 1 bond to O", "r²SCAN": 4.77, "r²SCAN+rVV10": 4.79, "PBEsol": 4.72, "RPBE": 4.4, "HSE06": 4.91}, {"member": "Ge(100)-(2×1), with one SH and one H on each dimer, and every SH on the same side of the row: H from atom 81, with 1 bond to S", "r²SCAN": 3.69, "r²SCAN+rVV10": 3.71, "PBEsol": 3.73, "RPBE": 3.48, "HSE06": 3.77}, {"member": "Ge(110), with one H on each top Ge atom: H from atom 74, with 1 bond to Ge", "r²SCAN": 3.15, "r²SCAN+rVV10": 3.16, "PBEsol": 3.14, "RPBE": 2.94, "HSE06": 3.14}, {"member": "Ge(111), with one H on each top Ge atom: H from atom 63, with 1 bond to Ge", "r²SCAN": 3.16, "r²SCAN+rVV10": 3.17, "PBEsol": 3.15, "RPBE": 2.96, "HSE06": 3.15}], "agreement": {"margin": 0.1, "all methods": {"on_each_member's_sign": {"agree": 5, "disagree": 0}, "on_each_pair's_order": {"agree": 7, "disagree": 0, "too_close_to_tell": 3}}, "r²SCAN+rVV10 against r²SCAN": {"on_each_member's_sign": {"agree": 5, "disagree": 0}, "on_each_pair's_order": {"agree": 7, "disagree": 0, "too_close_to_tell": 3}, "mean_difference": 0.014, "mean_absolute_difference_as_percent_of_the_mean_size": 0.4, "mean_absolute_difference_in_changes_between_members_as_percent_of_their_mean_size": 0.8}, "PBEsol against r²SCAN": {"on_each_member's_sign": {"agree": 5, "disagree": 0}, "on_each_pair's_order": {"agree": 7, "disagree": 0, "too_close_to_tell": 3}, "mean_difference": -0.008, "mean_absolute_difference_as_percent_of_the_mean_size": 0.7, "mean_absolute_difference_in_changes_between_members_as_percent_of_their_mean_size": 4.8}, "RPBE against r²SCAN": {"on_each_member's_sign": {"agree": 5, "disagree": 0}, "on_each_pair's_order": {"agree": 7, "disagree": 0, "too_close_to_tell": 3}, "mean_difference": -0.24, "mean_absolute_difference_as_percent_of_the_mean_size": 6.7, "mean_absolute_difference_in_changes_between_members_as_percent_of_their_mean_size": 9.0}, "HSE06 against r²SCAN": {"on_each_member's_sign": {"agree": 5, "disagree": 0}, "on_each_pair's_order": {"agree": 7, "disagree": 0, "too_close_to_tell": 3}, "mean_difference": 0.036, "mean_absolute_difference_as_percent_of_the_mean_size": 1.5, "mean_absolute_difference_in_changes_between_members_as_percent_of_their_mean_size": 10.9}}}]}